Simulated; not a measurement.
{"step": "MoF5* + H* → MoF4* + HF*", "face": "Mo₃Si(110)", "about": "Part of a network of reactions for the thermal atomic layer deposition of Mo3Si on itself. The slab was cut from the crystal at rev-vdW-DF2's lattice (a = 4.891 Å), and is 6.7 Å thick, with its lowest 44% of atoms held and Si outermost. In rev-vdW-DF2 it had the lowest surface energy of 15 endings of 5 low-index faces that aren't polar, each in its smallest cell, at chemical potentials midway between those of the film's equilibria with its two neighbouring solids. In rev-vdW-DF2's tests of this slab with Cl, CO and an adatom, a finer k-mesh than the energies' moved an energy of adsorption by up to 0.008 eV (0.5%), a wider cell (where the site was the same) by 0.005 eV (0.3%), and more held layers by 0.05 eV (3.1%), where the percentages are of those energies' mean size.", "method": "Plane-wave PAW DFT in our DFT code. rev-vdW-DF2 made the structures and vibrations, from starts that learned potentials proposed, and r²SCAN+rVV10, optB88-vdW and RPBE are single points on those structures. optB88-vdW is close kin to rev-vdW-DF2, so their agreement shows little, and RPBE has no dispersion, so it binds large fragments too weakly. A star marks what is adsorbed. Each fragment is alone in its cell on a clean face, where a film that grows is crowded and rough. Energies are electronic, with no zero-point energy unless they say so. The slab is Mo48Si24, with its lowest 32 atoms held, in a cell of 1.35 nm² by 22.5 Å, with a dipole correction. Its k-mesh is 2×2 shifted for structures and 3×3 shifted for energies, which are extrapolated from a Gaussian smearing of 0.2 eV. Each energy had a search for lower electronic states. rev-vdW-DF2's also tested for a magnet, and the other methods have spin only where it found one. Wavenumbers are with the slab held still, so by the reduced mass the stretch of a bond to one of its atoms is too low, by up to about half where that atom is much the lighter. Reactants and products are each at their lowest found, and apart, from runs that aren't among those timed here. For a metal complex that any cycle doses, a whole silane, H2, O2, O3 and N2O, that is only among the forms in which it lands from the gas. Atoms count as bonded within 1.22 times the sum of their covalent radii plus 0.1 Å, and hollows of different stacking aren't told apart.", "search": "The learned potential PET-MAD began 36 scans and 80 guesses with the bonds half made, and refined the lowest. Another learned potential climbed from 32 copies of the lowest tops. DFT tried 3 of the lowest paths, and a lower one may exist. Moves between sites and conformers are taken to be faster than the step. One calculator jumped between all these structures, which is the likely cause of any warning on its trajectory's energy.", "known_errors": ["Against 15 barriers of small molecules on Ru, Rh, Ir and NiAl, derived from measurements (three are those of functionals that match molecular beams, one of them RPBE), the mean absolute error was 0.41 eV (46% of the mean size) in rev-vdW-DF2, 0.50 (55%) in r²SCAN+rVV10, 0.35 (39%) in optB88-vdW and 0.16 (18%) in RPBE. On average rev-vdW-DF2 put the 7 from the gas 0.56 eV (77%) too low, the 5 splittings on the surface 0.29 eV (31%) too low and the 3 recombinations 0.28 eV (22%) too high. In rev-vdW-DF2, 29 differences between them of over 0.2 eV (0.87 on average) were 58% off, and 86% had the right sign. So rev-vdW-DF2 missed our pass mark (0.2 eV and 25%, with differences under 50% off and 85% right in sign). RPBE met it. Trends between faces are barely tested. No measured case had a halogen, a precursor or a large ligand, or was on Mo or a silicide.", "In all 26 whole reactions that were checked against tabulated enthalpies (of metal halides, carbonyls and RuO₄), all four methods put the way from the gaseous precursor to the film too far uphill, by a mean 1.6 to 1.9 eV a molecule (47% to 57% of the mean size). Their spread doesn't show this error, and how it's shared among the steps is unknown.", "A random 162 steps were searched again on PET-MAD alone, about three times as hard and from another seed. In rev-vdW-DF2 its top was over 0.1 eV lower (about 14% of a typical barrier) in 24, and that much higher in 11. Only 10 of the lower ones were converged saddles that lead to the products, and those were at most 0.5 eV lower.", "As a test of the program alone, VASP made r²SCAN+rVV10 single points on the same structures for 1099 steps of smaller fragments without spin. Its barriers differed from our DFT code's by a mean 0.004 eV (0.6% of their mean size), and by at most 0.03."], "outcome": "The top is a saddle that was converged on DFT's forces, with a negative curvature along its mode. DFT relaxations from its two sides gave the structures before and after it. Those could stop at 0.05 eV/Å, so either may be a shelf and no true minimum.", "top_above_the_reactants_eV": {"rev-vdW-DF2": 1.22, "r²SCAN+rVV10": 1.27, "optB88-vdW": 1.24, "RPBE": 1.12, "range": "0.15 eV, 12% of their mean size (0.05 eV without RPBE)"}, "reaction_energy_eV": {"rev-vdW-DF2": 0.32, "r²SCAN+rVV10": 0.49, "optB88-vdW": 0.33, "RPBE": -0.04, "range": "0.53 eV, 180% of their mean size (0.17 eV without RPBE)", "signs": "differ, but only by RPBE's"}, "rates": {"about": "By transition-state theory, at kT/h over the highest in free energy of the top and the two sides, with no tunnelling, diffusion or count of equivalent paths. Where two fragments meet, a constant is per site, and is to be multiplied by both coverages. The adsorbate's atoms vibrate harmonically on a rigid slab, with imaginary modes and those under 50 cm⁻¹ raised to that, which understates the entropy of what is loosely bound.", "°C": [200, 300, 400], "forward": {"rev-vdW-DF2_zero_point_change_to_the_top_eV": -0.12, "rev-vdW-DF2_prefactor_over_the_top_at_300_°C_per_s": "3.2e+13", "log10_rate_constant_per_s": {"rev-vdW-DF2": [1.6, 3.8, 5.3], "r²SCAN+rVV10": [1.2, 3.4, 5.0], "optB88-vdW": [1.4, 3.6, 5.2], "RPBE": [2.7, 4.7, 6.1], "range": [1.5, 1.3, 1.1], "range_without_RPBE": [0.4, 0.4, 0.3]}}, "backward": {"rev-vdW-DF2_zero_point_change_to_the_top_eV": -0.13, "rev-vdW-DF2_prefactor_over_the_top_at_300_°C_per_s": "1.6e+11", "log10_rate_constant_per_s": {"rev-vdW-DF2": [3.0, 4.4, 5.4], "r²SCAN+rVV10": [4.3, 5.5, 6.3], "optB88-vdW": [2.9, 4.3, 5.3], "RPBE": [0.2, 2.1, 3.4], "range": [4.1, 3.4, 2.9], "range_without_RPBE": [1.4, 1.2, 1.0]}}}, "in_rev-vdW-DF2": {"apart": {"MoF5*": "Mo to 3 Mo and 3 Si; F to 1 Mo; F to 1 Si (×3)", "H*": "H to 3 Mo", "MoF4*": "Mo to 3 Mo and 3 Si; F to 1 Si (×3)", "HF*": "no bond to the slab"}, "along_the_path": {"before": {"eV_against_the_top_on_the_structures_mesh": -1.21, "parting_Mo1–F2_Å": 2.04, "forming_F2–H7_Å": 2.57, "bonded": "Mo to 3 Mo and 3 Si; F to 1 Mo; F to 1 Si (×3); H to 1 Mo and 1 Si"}, "top": {"eV_against_the_top_on_the_structures_mesh": 0.0, "parting_Mo1–F2_Å": 2.19, "forming_F2–H7_Å": 1.19, "bonded": "Mo to 3 Mo and 3 Si; F to 1 Mo; F to 1 Si (×3)"}, "after": {"eV_against_the_top_on_the_structures_mesh": -1.11, "parting_Mo1–F2_Å": 3.72, "forming_F2–H7_Å": 0.96, "bonded": "Mo to 3 Mo and 3 Si; F to 1 Si (×3)"}}, "at_the_top": {"bonds_to_the_slab_Å": {"Mo1–Mo(s)": [2.52, 3.11, 3.13], "Mo1–Si(s)": [2.88, 2.92, 2.93], "F2–Mo(s)": [2.48], "F3–Si(s)": [1.72], "F4–Si(s)": [1.74], "F5–Si(s)": [1.74]}, "own_bonds_Å": {"Mo1–F2": 2.19, "Mo1–F3": 2.23, "Mo1–F4": 2.23, "Mo1–F5": 2.21, "Mo1–F6": 1.88, "F2–H7": 1.19}, "bader_charge_e": -2.0, "bader_charges_e": {"Mo1": 1.47, "F2": -0.66, "F3": -0.84, "F4": -0.83, "F5": -0.83, "F6": -0.57, "H7": 0.26}, "work_function_eV": {"clean": 4.7, "with_it": 5.43}, "d_band_centre_of_the_bonded_atoms_when_clean_eV": -0.36, "largest_move_of_a_slab_atom_Å": 0.14, "wavenumbers_cm-1": "930i 93 99 105 138 144 153 175 182 200 275 281 287 294 353 442 462 463 492 617 983", "structure_Å": "Mo1 0.00 0.00 1.28; F2 -1.09 -1.81 1.87; F3 1.20 1.82 1.73; F4 -1.92 1.05 1.68; F5 1.65 -1.42 1.66; F6 0.02 0.05 3.16; H7 -1.07 -2.74 1.13; Mo(s) -0.54 1.42 -1.46; Mo(s) 1.46 0.02 -1.47; Mo(s) -1.03 -1.37 -0.57; Si(s) 1.50 2.20 0.08; Si(s) 1.50 -2.15 0.08; Si(s) -2.59 0.70 0.11"}}, "doubts": ["Some of these results are doubtful; see the notes after them."], "notes_on_the_results": {"doubts": ["MoF4* is 0.25 eV higher in rev-vdW-DF2 in the lowest pose found with no bond past the usual limit.", "The minimum just after the top lies 0.22 eV below the products apart, so the way back from there is that much higher."]}, "run_times": ["a search for a fragment's poses with the learned potential PET-MAD (78 atoms): 1,354 s on 16 vCPUs (AMD EPYC).", "a search for a step's saddles with the learned potential PET-MAD (79 atoms): 3,787 s on 16 vCPUs (AMD EPYC).", "rev-vdW-DF2 search for a saddle and its ends in our DFT code, with the learned potential PET-MAD choosing the steps, 2 runs (79 atoms): 925 to 1,345 s each on 16 vCPUs (AMD EPYC).", "rev-vdW-DF2 relaxation of a slab in our DFT code (72 atoms): 31 s on 16 vCPUs (AMD EPYC).", "rev-vdW-DF2 single point on a slab in our DFT code, with a search for lower electronic states, 3 runs (72 to 79 atoms): 19 to 372 s each on 16 vCPUs (AMD EPYC).", "r²SCAN+rVV10 single point on a slab in our DFT code, with a search for lower electronic states, 2 runs (72 to 79 atoms): 95 to 282 s each on 16 vCPUs (AMD EPYC).", "optB88-vdW single point on a slab in our DFT code, with a search for lower electronic states, 2 runs (72 to 79 atoms): 30 to 68 s each on 16 vCPUs (AMD EPYC).", "RPBE single point on a slab in our DFT code, with a search for lower electronic states, 2 runs (72 to 79 atoms): 39 to 62 s each on 16 vCPUs (AMD EPYC).", "searches for saddles and their ends with a learned potential, and not DFT (79 atoms): 24 s on one shared H100.", "rev-vdW-DF2 force constants of an adsorbate by finite differences in our DFT code, 2 runs (79 atoms): 375 to 494 s each on 16 vCPUs (AMD EPYC)."]}